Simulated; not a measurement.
{"formula": "SrGeS2", "space_group": "Pm", "property": "elastic stiffness", "method": {"name": "r²SCAN, from the stresses under strains of about 1% with the atoms relaxed, at 0 K", "program": "dft", "known_error": "In our tests of r²SCAN on semiconductors and insulators without moments, the bulk modulus was typically 6% from the measured one (167 crystals), and the shear modulus 4%, mostly too high (57)."}, "notes": ["The constants are the independent ones, in Voigt's notation, with x along a and y in the plane of a and b.", "The first three moduli are a polycrystal's, as Hill's means of Reuss's and Voigt's bounds, and they give the sound speeds and the Debye temperature. The hydrostatic bulk modulus is a single crystal's, in the limit of zero pressure. The minimum conductivity is Cahill's estimate of what vibrations alone would carry in the same solid fully disordered, at high temperature, and isn't the crystal's.", "An elastically stable crystal can still have unstable vibrations."], "structure": {"cell": {"a": 4.174, "b": 4.06, "c": 5.79, "beta": 106.62}, "sites": [["Sr", "1a", 0, 0, 0], ["Ge", "1b", 0.369, 0.5, 0.4667], ["S", "1a", 0.7091, 0, 0.4406], ["S", "1b", 0.4555, 0.5, 0.873]], "relaxed_in": "r²SCAN", "starting_structure": "a calculated one from the Alexandria database"}, "values": {"bulk_modulus_GPa": 47.7, "shear_modulus_GPa": 29.2, "young_modulus_GPa": 72.7, "poisson_ratio": 0.25, "elastically_stable": true, "elastic_constants_GPa": {"C11": 77.1, "C12": 38.3, "C13": 25.3, "C22": 80.5, "C23": 26.9, "C33": 96.0, "C44": 34.1, "C55": 21.6, "C66": 43.9, "C15": -7.4, "C25": -0.4, "C35": -6.7, "C46": -1.4}, "density_g_per_cm3": 3.96, "hydrostatic_bulk_modulus_GPa": 47.1, "bulk_modulus_bounds_GPa": [47.1, 48.3], "shear_modulus_bounds_GPa": [27.5, 30.8], "universal_anisotropy_index": 0.61, "bulk_over_shear_modulus": 1.64, "young_moduli_along_x_y_z_GPa": [55.2, 58.4, 83.1], "linear_compressibilities_along_x_y_z_per_TPa": [8.06, 6.32, 6.87], "longitudinal_sound_speed_km_per_s": 4.67, "transverse_sound_speed_km_per_s": 2.71, "mean_sound_speed_km_per_s": 3.01, "debye_temperature_K": 313, "minimum_lattice_thermal_conductivity_W_per_m_K": 0.68}, "ground_state": {"method": "r²SCAN", "program": "dft", "energy_above_hull_meV_per_atom": 68, "magnetic_order": "none"}, "notes_on_the_results": {"notes": ["The remaining notes are on the crystal's structure and ground state.", "At its size, the gap in r²SCAN is typically 20 to 40% too narrow, by our tests, and can be under half the real one."]}, "run_times": {"this_property": ["r²SCAN relaxation in a fixed cell for the elastic constants, 8 runs (4 atoms, 200 k-points): from 17 s (4 steps) to 26 s (5 steps) on 4 vCPUs (AMD EPYC), summing to 2.9 min."]}}